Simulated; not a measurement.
{"formula": "SrCaYBiO6", "space_group": "P-1", "property": "Seebeck coefficient against doping and temperature", "of": {"carriers": "electrons"}, "method": {"name": "Boltzmann equation at a constant relaxation time, on HSE06's bands with spin–orbit coupling, as our own script fitted them to its levels and r²SCAN's", "program": "The DFT code and BoltzTraP2 26.3.1", "known_error": "In our only tests with gaps over 1 eV in r²SCAN, on three oxides and TiCoSb, whose gaps reach 2.2 eV, it fell short of all 14 measured coefficients, typically by a third."}, "notes": ["BoltzTraP2 interpolated the bands from 315 k-points that symmetry leaves distinct, and misses further points near the edges by about 4 meV.", "Each mass is that of one parabolic band with as many electrons and the same conductivity or Seebeck coefficient.", "The values without an axis are for grains of all orientations side by side. In so low a symmetry the axes are the conductivity's principal ones, which are found anew at each doping and temperature.", "While one sign of carrier conducts, the coefficient depends on how the relaxation time changes with energy, and not on its length. The second set of values has scattering in proportion to the density of states, which in doped crystals missed measurements by more, nearly always falling short, and sometimes had the wrong sign.", "Doping only moves the Fermi level in the static crystal's bands, which is crude at 10²¹ per cm³. Phonon drag and polarons are left out, and whether the crystal can be so doped or so heated isn't calculated.", "The remaining notes are on the crystal's structure and ground state.", "The gap in r²SCAN is typically 20 to 30% too narrow, by our tests."], "caution": "The crystal's structure or ground state is in some doubt; see the notes after the results.", "values": {"net_doping_per_cm3": [1e+18, 1e+19, 1e+20, 1e+21], "seebeck_coefficient_microvolt_per_K": {"300 K": [-462, -272, -127, -53], "600 K": [-599, -403, -225, -98], "900 K": [-678, -480, -290, -130]}, "seebeck_coefficient_with_scattering_by_density_of_states_microvolt_per_K": {"300 K": [-386, -195, -53, -14], "600 K": [-492, -296, -122, -30], "900 K": [-565, -368, -182, -52]}, "seebeck_coefficient_by_axis_microvolt_per_K": {"best conducting": {"300 K": [-461, -270, -125, -54], "600 K": [-596, -400, -222, -100], "900 K": [-674, -477, -288, -134]}, "second": {"300 K": [-461, -270, -125, -52], "600 K": [-597, -401, -224, -95], "900 K": [-677, -480, -290, -126]}, "third": {"300 K": [-467, -276, -133, -52], "600 K": [-606, -410, -231, -97], "900 K": [-683, -485, -294, -131]}}, "conductivity_over_relaxation_time_1e18_per_ohm_m_s": {"300 K": [0.041, 0.4, 3.8, 31], "600 K": [0.037, 0.37, 3.5, 29], "900 K": [0.032, 0.32, 3.1, 26]}, "conductivity_over_relaxation_time_by_axis_1e18_per_ohm_m_s": {"best conducting": {"300 K": [0.045, 0.45, 4.2, 33], "600 K": [0.04, 0.4, 3.8, 31], "900 K": [0.034, 0.34, 3.3, 28]}, "second": {"300 K": [0.044, 0.44, 4.1, 32], "600 K": [0.039, 0.39, 3.7, 30], "900 K": [0.034, 0.34, 3.3, 27]}, "third": {"300 K": [0.033, 0.33, 3.2, 28], "600 K": [0.031, 0.31, 3.1, 26], "900 K": [0.028, 0.28, 2.8, 24]}}, "fermi_level_above_the_conduction_band_bottom_eV": {"300 K": [-0.07, 0.0, 0.09, 0.28], "600 K": [-0.21, -0.09, 0.05, 0.26], "900 K": [-0.38, -0.2, -0.02, 0.23]}, "conductivity_mass_in_electron_masses": {"300 K": [0.69, 0.7, 0.74, 0.91], "600 K": [0.77, 0.77, 0.8, 0.97], "900 K": [0.87, 0.87, 0.9, 1.1]}, "seebeck_mass_in_electron_masses": {"300 K": [0.79, 0.81, 1.0, 1.8], "600 K": [1.1, 1.1, 1.3, 1.7], "900 K": [1.4, 1.4, 1.5, 1.7]}, "highest_power_factor_over_relaxation_time_1e10_W_per_m_K2_s": {"300 K": 9.1, "600 K": 28, "900 K": 46}, "doping_at_that_power_factor_per_cm3": {"300 K": 7e+20, "600 K": 7e+20, "900 K": 8e+20}, "seebeck_coefficient_at_that_power_factor_microvolt_per_K": {"300 K": -65, "600 K": -112, "900 K": -145}, "with_a_coefficient_of_at_least_100_microvolt_per_K": {"highest_power_factor_over_relaxation_time_1e10_W_per_m_K2_s": {"300 K": 7.3}, "doping_at_that_power_factor_per_cm3": {"300 K": 2e+20}, "seebeck_coefficient_at_that_power_factor_microvolt_per_K": {"300 K": -100}}, "gap_of_these_bands_eV": 3.85}, "structure": {"cell": {"a": 5.788, "b": 5.964, "c": 8.309, "alpha": 90.01, "beta": 89.86, "gamma": 89.89}, "sites": [["Sr", "2i", 0.0106, 0.5501, 0.2491], ["Ca", "2i", 0.4864, 0.0485, 0.2502], ["Y", "1a", 0, 0, 0], ["Y", "1h", 0.5, 0.5, 0.5], ["Bi", "1b", 0, 0, 0.5], ["Bi", "1e", 0.5, 0.5, 0], ["O", "2i", 0.1164, 0.0294, 0.7406], ["O", "2i", 0.1903, 0.2895, 0.4474], ["O", "2i", 0.2052, 0.3071, 0.045], ["O", "2i", 0.294, 0.8091, 0.4384], ["O", "2i", 0.3154, 0.7948, 0.063], ["O", "2i", 0.4062, 0.5585, 0.7589]], "relaxed_in": "r²SCAN", "starting_structure": "a calculated one from the Materials Project"}, "ground_state": {"method": "r²SCAN", "program": "dft", "energy_above_hull_meV_per_atom": 3, "magnetic_order": "none"}, "notes_on_the_results": {"notes": ["The bands are r²SCAN's, corrected by a fit to HSE06's own levels at 52 k-points. Near the edges the fit misses a point that is left out of it by about 11 meV, on average.", "The bands have a gap of 3.85 eV, against a gap of 2.80 eV in r²SCAN with spin–orbit coupling.", "Within 0.3 eV of their bottom, the conduction bands have minima at Γ (one valley), at the zone-boundary point k = (0.5, 0.5, 0) (one valley, 0.07 eV higher), at the zone-boundary point k = (0.5, 0.5, 0) (one valley, 0.15 eV higher) and at Γ (one valley, 0.19 eV higher). Here k is in the reciprocal axes of the conventional cell. Near the valence band's top the fit misses one of HSE06's own levels by 33 meV. Valleys with a barrier of under 15 meV between them count as one.", "The highest power factor is sought among the dopings of 10¹⁷ to 10²¹ per cm³ that give the coefficient the carriers' own sign, and leave the Fermi level within 0.5 eV of the gap. At 300 K its coefficient is under 100 μV/K in size, so the carriers' own conduction of heat would leave a poor thermoelectric.", "The remaining notes are on the crystal's structure and ground state.", "Learned potentials relaxed some other structures of this formula and put them higher, and DFT didn't calculate them, so one may still be lower."]}, "run_times": {"this_property": ["r²SCAN+SOC single point with band energies, 7 runs (20 atoms, 36 k-points): from 15 s (bands at 7 k-points) to 56 s (bands at 83 k-points) on 16 vCPUs, summing to 5.0 min.", "Gaussian-process model of a hybrid's correction to the bands, 4 runs: 2 to 5 s each on 4 vCPUs (Intel Xeon), summing to 12 s.", "HSE06+SOC single point with band energies, 4 runs (20 atoms, 18 k-points, light settings): from 57 s (bands at 9 k-points) to 67 s (bands at 12 k-points) on 32 vCPUs (AMD EPYC), summing to 4.2 min.", "BoltzTraP2, band interpolation and Boltzmann transport (20 atoms, 21 bands, 315 irreducible k-points): 9 s on 4 vCPUs (Intel Xeon).", "BoltzTraP2, band interpolation and search for valleys (20 atoms, 21 bands, 315 irreducible k-points): 5 s on 4 vCPUs (Intel Xeon).", "Together these used 3.6 vCPU-hours."]}}